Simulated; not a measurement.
{"formula": "Cu3Sb", "space_group": "Pmmn", "property": "electric field gradients and quadrupole couplings", "method": {"name": "r²SCAN", "program": "dft", "known_error": "In our tests on 74 crystals, 83 quadrupole couplings of various elements lay typically 10% from the measured ones, and within 25% four times in five, though small ones can be far off."}, "notes": ["The gradients are for atoms at rest. Vzz is the tensor's principal value of largest size. A coupling is the size of eQVzz/h, for the isotope's tabulated quadrupole moment Q (Stone, IAEA, INDC(NDS)-0833, 2021). A site's number counts its element's sites in the structure's order.", "Spin–orbit coupling is left out, which can move the gradients at and beside Sb. In our tests it moved some heavy elements' by next to nothing, and Bi's in Bi₂Se₃ by over half.", "The remaining notes are on the crystal's structure and ground state.", "A real form can lie above another if it is made at high pressure or temperature. DFT can also misrank two forms, as r²SCAN puts rutile above anatase, and hcp Co above bcc."], "caution": "Some of these results are doubtful; see the notes after them.", "values": {"sites": {"Cu1": {"Vzz_1e21_V_per_m2": 1.7, "asymmetry": 0.12, "Vzz_axis": "along c", "isotope": "63Cu", "quadrupole_coupling_size_MHz": 9.05, "highest_NQR_line_MHz": 4.54}, "Cu2": {"Vzz_1e21_V_per_m2": 2.01, "asymmetry": 0.29, "Vzz_axis": "towards a neighbouring Sb", "isotope": "63Cu", "quadrupole_coupling_size_MHz": 10.7, "highest_NQR_line_MHz": 5.41}, "Sb": {"Vzz_1e21_V_per_m2": 9.51, "asymmetry": 0.44, "isotope": "121Sb", "quadrupole_coupling_size_MHz": 125, "highest_NQR_line_MHz": 36.1}}}, "structure": {"origin_choice": 2, "cell": {"a": 4.243, "b": 5.447, "c": 5.054}, "sites": [["Cu", "2a", 0.25, 0.25, 0.2171], ["Cu", "4e", 0.25, 0.504, 0.6452], ["Sb", "2b", 0.25, 0.75, 0.1594]], "relaxed_in": "r²SCAN", "starting_structure": "a calculated one from the Materials Project"}, "ground_state": {"method": "r²SCAN", "program": "dft", "energy_above_hull_meV_per_atom": 101, "magnetic_order": "none"}, "notes_on_the_results": {"notes": ["By Löwdin's projections, Cu1's d orbitals hold 9.80 electrons, and dxy + dx²−y² − (dxz + dyz)/2 − dz² is −0.02, with z along the axis of Vzz; Cu2's d orbitals hold 9.79 electrons, and dxy + dx²−y² − (dxz + dyz)/2 − dz² is +0.01, with z along the axis of Vzz. These counts move charge from anions to cations, so they compare only between sites with like neighbours, and to about 0.03 electron. A positive imbalance makes Vzz more positive, but uneven p orbitals, which aren't counted, often outweigh it.", "At Sb, a coarser mesh of k-points may change the gradient by up to a quarter, or by 0.04 × 10²¹ V/m² where it is small.", "The remaining notes are on the crystal's structure and ground state.", "Another structure of this formula, one built by analogy with a form of Cu₃As, in space group I-43d, lies 11 meV per atom below the crystal."]}, "run_times": {"this_property": ["r²SCAN single point with electric field gradients, 2 runs (8 atoms): 15 s (1,584 k-points) and 19 s (3,388 k-points) on 16 vCPUs (AMD EPYC).", "r²SCAN single point (8 atoms, 756 k-points): 33 s on 4 vCPUs (AMD EPYC).", "Together these used 11 vCPU-minutes."]}}